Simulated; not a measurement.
{"property": "migration barrier, by several methods", "host": "HfZrO4", "host_structure": "ordered ferroelectric", "defect": "interstitial B", "charge": -1, "unpaired_electrons": 0, "definition": "The highest point of the lowest path that was found on which the guest can travel without end in at least one direction, counted from the defect's lowest form (a form is a relaxed local minimum), at a fixed charge and spin. As for diffusion in equilibrium, the path needn't pass through that form, though a guest that starts there has to get out of it first. The guest may take a host atom's site while that atom stays beside it (within 3.3 Å for the lowest form, unless the path has a lower one, and about 4.7 Å on the way, or 0.3 Å more in the larger cell). It leaves out the energy to form the defect, and any trapping at others. That path is r²SCAN's, for travel along [0 0 1]. A rough first look in r²SCAN tried the charges +3, +1 and −1. This one was taken as the lowest of those over part of the gap. It needn't be the stable one at a given Fermi level.", "in_every_method": "The structures are r²SCAN's, in fixed supercells on the host's r²SCAN lattice, and the other methods' values are at those. A method shares the doubts of those that it builds on. There is no zero-point, thermal or spin–orbit term, and the two functionals have no added dispersion term. The values are for supercells with no spin polarisation, and a state with opposite moments on two parts of the defect can be lower. A charged cell has a uniform background, and no correction, which would nearly cancel in a barrier.", "check_against_measurements": "The only measured barriers of interstitials in oxides were of H, Li and He in TiO₂, SnO₂ and In₂O₃. The methods agreed far better with each other than with those. The search can miss a lower form or path, which no later method would mend, and a measured barrier can include trapping or be along a harder direction.", "methods": [{"method": "r²SCAN", "program": "dft", "how": "Plane-wave PAW DFT, on the host's r²SCAN lattice, with the supercell fixed and all atoms free. Forms were relaxed from many starts and joined by climbing-image elastic bands, in r²SCAN at 420 eV, in 96 sites with one mean-value k-point. The search then went on from its low forms and hops in 240 sites with the Γ point. In all it took 186 relaxations and 189 bands in r²SCAN. r²SCAN's barrier is from single points on the deciding structures, at 520 eV with one mean-value k-point. Those runs were made earlier, and aren't among the times below.", "known_error": "It missed 5 measured barriers in oxides by 0.42 eV on average (at worst 1.16 too low).", "barrier_eV": 1.51}, {"method": "HSE06", "program": "dft", "how": "r²SCAN's value, plus the change from r²SCAN to HSE06 in self-consistent single points, in 96 sites at 520 eV with one mean-value k-point.", "known_error": "It missed 5 measured barriers in oxides by 0.44 eV on average (at worst 1.17 too low).", "barrier_eV": 1.56}, {"method": "RPA+ on r²SCAN's orbitals", "program": "dft", "how": "r²SCAN's value, plus the change from r²SCAN to exact exchange with random-phase correlation and a local short-range correction, evaluated once on r²SCAN's orbitals. That is for the whole cell of 96 sites at 500 eV, without the cores' correlation, at the one k-point (½, ½, 0).", "known_error": "It missed 5 measured barriers in oxides by 0.47 eV on average (at worst 1.16 too low). Another k-point moved its change by up to 0.24 eV in a test with a small gap, and by 0.03 or less in four others.", "barrier_eV": 1.55, "each_run_with_its_scf": ["43.5 minutes on 32 vCPUs, with 32 GiB", "42.7 minutes on 32 vCPUs, with 32 GiB"]}, {"method": "RPA+ on HSE06's orbitals", "program": "dft", "how": "HSE06's value, plus the change from HSE06 to exact exchange with random-phase correlation and a local short-range correction, evaluated once on HSE06's orbitals. That is for the whole cell of 96 sites at 500 eV, without the cores' correlation, at the one k-point (½, ½, 0).", "known_error": "It missed 5 measured barriers in oxides by 0.47 eV on average (at worst 1.16 too low). Other k-points moved its change by up to 0.05 eV in five hops in Si and Ge.", "barrier_eV": 1.54, "each_run_with_its_scf": ["61.6 minutes on 60 vCPUs, with 46 GiB", "79.1 minutes on 60 vCPUs, with 46 GiB"]}, {"method": "CCSD(T) embedded in RPA+", "program": "dft", "how": "The value in RPA+ on HSE06's orbitals, plus the change when coupled cluster with singles, doubles and perturbative triples replaces it for 58 electrons on and around 1 B, 3 O, 1 Zr and 1 Hf, in the same cell and at the same k-point. It keeps about 8 to 11 virtual natural orbitals for each occupied one, with an MP2 correction for more. The rest of the crystal stays in RPA+.", "known_error": "It missed 5 measured barriers in oxides by 0.46 eV on average (at worst 1.13 too low). A larger region or more virtual orbitals moved it by up to 0.03 eV in five simple closed-shell hops.", "barrier_eV": 1.49, "each_run_with_its_scf_and_rpa": ["146.3 minutes on 60 vCPUs, with 46 GiB", "129.4 minutes on 60 vCPUs, with 46 GiB"]}], "warnings_in_those_runs": {"correlation_precision": "With these settings, the correlated method runs partly below double precision."}, "structures": {"about": "r²SCAN's places in the smaller cell, in Å, of the atoms near the change, at the minimum and then at the saddle, where like atoms are paired by nearness. The saddle needn't lie beside the minimum, so the arrows needn't show a single hop, and an atom's periodic image may be nearer to the guest than the place that is shown. A star marks CCSD(T)'s region.", "unit_cell_ang": [[5.079, 0.0, 0.0], [0.0, 5.051, 0.0], [-0.016, 0.0, 5.266]], "supercell_ang": [[0.032, 0.0, -10.531], [0.016, -10.103, -5.266], [-10.141, 0.0, -5.266]], "atoms": ["B* 0.00 0.00 0.00 → -0.98 0.99 -0.27", "O* -0.87 0.84 0.83 → 0.16 0.67 0.56", "O* -0.94 -0.83 -0.90 → -1.24 -1.35 -1.19", "O* -0.55 1.63 -2.01 → -0.46 1.33 -1.74", "Zr* 0.27 2.35 -0.16 → 0.32 2.69 -0.06", "Hf* -2.63 -0.26 0.33 → -2.70 -0.34 0.13", "Zr 0.16 -0.34 2.47 → 0.16 -0.27 2.53", "O 1.46 -1.36 -1.37 → 1.38 -1.22 -1.30", "O 1.91 0.75 1.98 → 2.10 0.71 2.10", "Hf 2.52 -0.25 0.23 → 2.63 -0.19 0.30", "Zr 0.19 -2.54 0.01 → 0.08 -2.57 -0.07", "O 2.29 1.62 -0.59 → 2.26 1.61 -0.58", "O -1.26 -1.65 1.52 → -1.19 -1.52 1.44", "O -3.20 0.75 2.03 → -3.15 0.72 1.91", "O -0.59 1.43 3.40 → -0.58 1.45 3.31", "Zr 0.22 -0.16 -2.67 → 0.13 -0.37 -2.76", "O -3.17 1.42 -0.67 → -3.59 1.15 -0.90", "Hf -2.40 2.47 -2.40 → -2.32 2.37 -2.21", "O -1.15 3.47 1.53 → -1.12 3.50 1.55", "O 1.49 -1.88 1.50 → 1.42 -1.67 1.33", "Hf -2.39 2.43 2.88 → -2.41 2.41 2.83", "O -1.13 3.84 -1.14 → -1.09 3.93 -1.22", "O 1.40 3.43 1.33 → 1.49 3.52 1.41"]}, "run_times": ["r²SCAN single point, in the DFT code, 2 runs (97 atoms): 13 s each on 16 vCPUs (AMD EPYC).", "HSE06 single point, in the DFT code, 2 runs (97 atoms): 69 to 70 s each on 16 vCPUs (AMD EPYC).", "RPA+ single point on r²SCAN's orbitals, in the DFT code, 2 runs (97 atoms): 2,565 to 2,614 s each on 32 vCPUs (AMD EPYC).", "RPA+ single point on HSE06's orbitals, in the DFT code, with no result, 2 runs (97 atoms): 1,130 to 1,236 s each on 32 vCPUs (AMD EPYC).", "RPA+ single point on HSE06's orbitals, in the DFT code, 2 runs (97 atoms): 3,700 to 4,750 s each on 60 vCPUs (Intel Xeon).", "CCSD(T) within RPA+ single point on HSE06's orbitals, in the DFT code, with no result, 2 runs (97 atoms): 947 to 1,100 s each on 32 vCPUs (AMD EPYC).", "CCSD(T) within RPA+ single point on HSE06's orbitals, in the DFT code, 2 runs (97 atoms): 7,764 to 8,778 s each on 60 vCPUs (Intel Xeon)."]}